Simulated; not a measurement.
{"fragment": "CH2", "formula": "CH2", "covered_by": "PF3*, 3 in the cell, or 2.9 a nm²", "face": "Ir(111)", "about": "Part of a network of reactions for the thermal atomic layer deposition of Ir on itself. The slab was cut from the crystal at rev-vdW-DF2's lattice (a = 3.859 Å), and is 11.1 Å thick, with its lowest 67% of atoms held. In rev-vdW-DF2's tests of this slab with Cl, CO and an adatom, a finer k-mesh than the energies' moved an energy of adsorption by up to 0.02 eV (1.0%), a wider cell (where the site was the same) by 0.05 eV (2.3%), and more held layers by 0.06 eV (2.9%), where the percentages are of those energies' mean size.", "method": "Plane-wave PAW DFT in our DFT code. rev-vdW-DF2 made the structures and vibrations, from starts that learned potentials proposed, and r²SCAN+rVV10, optB88-vdW and RPBE are single points on those structures. optB88-vdW is close kin to rev-vdW-DF2, so their agreement shows little. RPBE has no dispersion, so it binds large fragments too weakly, to the slab and to each other. A star marks what is adsorbed. Energies are electronic, with no zero-point energy unless they say so. PET-MAD ran with D3 dispersion. The slab is Ir96, with its lowest 64 atoms held, in a cell of 1.03 nm² by 27.5 Å, with a dipole correction. Its k-mesh is 2×2 shifted for structures and 3×3 shifted for energies, which are extrapolated from a Gaussian smearing of 0.2 eV. Each energy had a search for lower electronic states. rev-vdW-DF2's also tested for a magnet, and the other methods have spin only where it found one. In a bond or a structure the slab's atoms are marked (s) and the layer's (l), and z is from the slab's highest atom under the layer alone. Atoms count as bonded within 1.22 times the sum of their covalent radii plus 0.1 Å, and hollows of different stacking aren't told apart. Wavenumbers are with the slab held still, so by the reduced mass the stretch of a bond to one of its atoms is too low, by up to about half where that atom is much the lighter. The layer is held still too, so the stretch of a heavy atom's bond to one of its light atoms can be several times too low. The layer's copies are spectators, and whatever the equation names is added to them. Every structure has that same count, which stay whole on the slab but are arranged anew, and its energy is taken against the layer alone, as its own search arranged it, which needn't be the lowest way. What is added can squeeze the spectators into the rest of a small cell, which can cost more than on a wide face at this coverage. Only a metal atom that is added, bare or in a complex, may bond to spectators, and not if one of its ligands is their like. Any other bond to one counts as another species, and so as another step. Whether such a layer would form, or last at a process's temperature, isn't tested here.", "the_layer_alone_in_rev-vdW-DF2": {"copies_by_their_bonds": {"P to 1 Ir": 3}}, "known_errors": ["Against 9 binding energies of H, O and small molecules on Ru, Rh and Ir, derived from measurements, the mean absolute error was 0.33 eV (29% of the mean size) in rev-vdW-DF2, 0.49 (43%) in r²SCAN+rVV10, 0.33 (29%) in optB88-vdW and 0.29 (25%) in RPBE. In rev-vdW-DF2, all of them were too strong. RPBE's error is mostly that of NH₃ and two alkanes, which it binds too weakly or not at all. In rev-vdW-DF2, 7 differences between them of over 0.2 eV (0.61 on average) were 25% off, and 100% had the right sign. So rev-vdW-DF2 missed our pass mark (0.2 eV and 25%, with differences under 50% off and 85% right in sign). Trends between faces are barely tested. No measured case had a halogen, a precursor or a large ligand, or was on Mo or a compound.", "That check is of clean faces. Among spectators only two values were checked, water's binding among O on Ru and CO's barrier to burning among O on Rh (with 0.44 of a layer, against the measured 0.5), and the mean absolute error was 0.18 eV (20% of the mean size) in rev-vdW-DF2, 0.33 (37%) in r²SCAN+rVV10, 0.18 (21%) in optB88-vdW and 0.27 (30%) in RPBE. These are too few for a pass.", "A lower arrangement may exist. A fragment that is no step's reactant has seldom had such a start.", "Of 161 random states and tops on covered faces, a search twice as long from another seed found one lower by over 0.1 eV for 29 (18%), by 1.12 eV at most, and only a higher one for 25. It found one for 1 of the 2 that had none.", "In 14 random cases with no spin in the narrower cells, VASP's r²SCAN+rVV10 gave the saddles' heights over their two ends within 0.008 eV of this program's on average (1.0% of their mean size), and 0.04 eV at worst."], "search": "The learned potential PET-MAD relaxed 72 starts, and then 32 changes to the lowest. Some were set aside, as it broke up (9 starts). Another learned potential relaxed the lowest again. DFT relaxed 5 of the proposed structures.", "reaction": "CH4(g) → CH2* + H2(g)", "its_energy_eV": {"covered": {"rev-vdW-DF2": 0.63, "r²SCAN+rVV10": 0.65, "optB88-vdW": 0.64, "RPBE": 1.12, "range": "0.49 eV, 64% of their mean size (0.02 eV without RPBE)", "signs": "agree"}, "clean": {"rev-vdW-DF2": 0.65, "r²SCAN+rVV10": 0.64, "optB88-vdW": 0.69, "RPBE": 1.12}}, "rise_from_the_clean_face_eV": {"rev-vdW-DF2": -0.02, "r²SCAN+rVV10": 0.01, "optB88-vdW": -0.05, "RPBE": 0.0, "range": "0.06 eV, of values near zero (0.06 eV without RPBE)", "signs": "too near zero to tell"}, "in_rev-vdW-DF2": {"bonded": "C to 2 Ir", "bonded_on_the_clean_face": "C to 2 Ir", "bonds_to_the_slab_Å": {"C1–Ir(s)": [2.07, 2.08]}, "own_bonds_Å": {"C1–H2": 1.1, "C1–H3": 1.1}, "bader_charge_e": -0.19, "bader_charges_e": {"C1": -0.29, "H2": 0.05, "H3": 0.05}, "work_function_eV": {"the_layer_alone": 5.55, "with_it": 5.41}, "wavenumbers_cm-1": "138 358 571 632 697 848 1345 2911 2982", "to_the_nearest_spectators_Å": ["H2–F(l) 2.80", "H3–F(l) 2.87", "C1–P(l) 4.12"], "structure_Å": "C1 0.00 0.00 1.46; H2 0.01 -0.92 2.08; H3 0.00 0.90 2.10; Ir(s) -1.36 0.04 -0.10; Ir(s) 1.33 0.04 -0.13; F(l) 0.76 -3.48 2.92; F(l) 0.77 3.54 2.92; P(l) 4.06 0.04 2.13"}, "doubts": ["Some of these results are doubtful; see the notes after them."], "notes_on_the_results": {"doubts": ["In rev-vdW-DF2 1 of 5 starts of CH2* didn't stay as they were. The lowest of those became CH* + H*, 0.58 eV below the given state, which may be short-lived.", "In rev-vdW-DF2 1 of 2 starts of CH2* on the clean face didn't stay as they were. The lowest of those became CH* + H*, 0.62 eV below the given state, which may be short-lived."]}, "run_times": ["a search for a fragment's layers with the learned potential PET-MAD (128 atoms): 2,328 s on 16 vCPUs (AMD EPYC).", "anneals by molecular dynamics, and relaxations with a learned potential, and not DFT (108 atoms): 124 s on one shared H100.", "relaxations with a learned potential, and not DFT, 2 runs (108 to 111 atoms): 2 s each on one shared H100.", "rev-vdW-DF2 relaxation of a slab in our DFT code, 10 runs (108 to 111 atoms): 72 to 448 s each on 16 vCPUs (AMD EPYC, Intel Xeon).", "rev-vdW-DF2 single point on a slab in our DFT code, with a search for lower electronic states, 3 runs (108 to 111 atoms): 36 to 516 s each on 16 vCPUs (AMD EPYC).", "a search for a fragment's poses with the learned potential PET-MAD (99 atoms): 127 s on 16 vCPUs (AMD EPYC).", "a search for a fragment's poses among spectators with the learned potential PET-MAD (111 atoms): 650 s on 16 vCPUs (Intel Xeon).", "r²SCAN+rVV10 single point on a slab in our DFT code, with a search for lower electronic states, 2 runs (108 to 111 atoms): 253 to 421 s each on 16 vCPUs (AMD EPYC, Intel Xeon).", "optB88-vdW single point on a slab in our DFT code, with a search for lower electronic states, 2 runs (108 to 111 atoms): 64 to 86 s each on 16 vCPUs (AMD EPYC, Intel Xeon).", "RPBE single point on a slab in our DFT code, with a search for lower electronic states, 2 runs (108 to 111 atoms): 71 to 96 s each on 16 vCPUs (AMD EPYC, Intel Xeon).", "rev-vdW-DF2 force constants of an adsorbate by finite differences in our DFT code (111 atoms): 666 s on 16 vCPUs (Intel Xeon)."]}